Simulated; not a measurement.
{"formula": "Co3B7O13I", "space_group": "R3c", "property": "band gap", "method": {"name": "HSE06, without phonons or spin–orbit coupling, but for the values that name the coupling", "program": "dft", "known_error": "In our tests on 44 magnetic insulators of 3d metals, HSE06 missed the measured gap, mostly an edge of absorption, by 0.7 eV on average, and was usually too wide."}, "notes": ["Excitations within a partly filled d shell can absorb light far below this gap.", "That is with the moments along c, and is only an estimate, since a magnet's band edges may be other states in the two methods.", "Coordinates of k are in the reciprocal axes of the conventional cell.", "The remaining notes are on the crystal's structure and ground state.", "r²SCAN+U can choose the wrong magnetic order, or give one to a crystal that really has none.", "With a U, an order of the d orbitals can distort a crystal far more than it really does."], "caution": "The crystal's structure or ground state is in some doubt; see the notes after the results.", "values": {"band_gap_eV": 4.48, "gap_type": "direct", "valence_top_at": "Γ", "conduction_bottom_at": "Γ", "least_direct_gap_eV": 4.48, "band_gap_with_spin_orbit_eV": 4.34, "sizes_of_the_largest_moments_within_atomic_spheres_μB": {"Co": 2.6}}, "structure": {"cell": {"a": 8.583, "c": 21.198}, "sites": [["Co", "18b", 0.0236, 0.5106, 0], ["B", "6a", 0, 0, 0.1014], ["B", "18b", 0.0026, 0.501, 0.2528], ["B", "18b", 0.1015, 0.2042, 0.4754], ["O", "6a", 0, 0, 0.4932], ["O", "18b", 0.0008, 0.1601, 0.6059], ["O", "18b", 0.0225, 0.2188, 0.9163], ["O", "18b", 0.0248, 0.4378, 0.6915], ["O", "18b", 0.0728, 0.3761, 0.134], ["I", "6a", 0, 0, 0.2573]], "relaxed_in": "r²SCAN+U (U = 2.3 eV on Co)", "starting_structure": "a measured one from the Crystallography Open Database"}, "ground_state": {"method": "r²SCAN+U", "program": "dft", "energy_above_hull_meV_per_atom": 0, "band_gap_eV": 3.49, "band_gap_with_spin_orbit_eV": 3.36, "magnetic_order": "antiferromagnetic"}, "notes_on_the_results": {"notes": ["The conduction bands are as low at a point near k = (0.2, 0.13, 0.07), to within 0.01 eV.", "The gap with spin–orbit coupling is HSE06's, less the 0.14 eV that the coupling takes from the gap in r²SCAN+U on this structure.", "The remaining notes are on the crystal's structure and ground state.", "The crystal's relaxation began in space group F-43c with 48 atoms in the primitive cell, and didn't keep that symmetry.", "The ground state's band edges weren't searched for again with spin–orbit coupling, so its gap with that may be too wide."]}, "run_times": {"this_property": ["HSE06 single point with band energies (48 atoms, 16 k-points, bands at 7 k-points, spin-polarised): 3.8 min on 16 vCPUs (AMD EPYC)."]}}